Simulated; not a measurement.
{"formula": "LiGaTe2", "space_group": "I-42d", "property": "the band gap in the modified Becke–Johnson potential, a semilocal stand-in for a hybrid", "method": {"name": "the mBJ potential, starting from the crystal as relaxed in r²SCAN+rVV10", "program": "VASP 6.6.1", "run_in": "mBJ", "in_general": "Tran and Blaha's potential (2009) is made for gaps. It is self-consistent on the ground state's structure and magnetic order, without spin–orbit coupling. In our tests against measured gaps, it erred by 0.2 eV without bias for 29 common s–p semiconductors, where r²SCAN was 0.55 too low. mBJ averaged 0.7 too low for wide-gap insulators, 0.4 for empty d shells and 1.3 for copper(I). Open d shells can be far off. VASP gives the potential and its levels, and our own scripts find the band edges.", "caveats": ["The authors of mBJ fitted its two parameters to the measured band gaps of 23 solids, and this crystal may have been among them."]}, "values": {"band_gap_in_mBJ_in_eV": 2.37, "excess_of_the_least_direct_gap_over_the_band_gap_in_mBJ_in_eV": 0.21}, "structure": {"cell": {"a": 6.335, "c": 11.754}, "sites": [["Li", "4a", 0, 0, 0], ["Ga", "4b", 0, 0, 0.5], ["Te", "8d", 0.2654, 0.25, 0.125]], "relaxed_in": "r²SCAN+rVV10", "starting_structure": "a calculated one from the Materials Project"}, "notes_on_the_results": {"notes": ["Band gap in mBJ, by VASP, on the structure that r²SCAN+rVV10 gave: 2.37 eV, indirect, from Γ to a point near k = (0, 0, 0.94). The least direct gap is 2.58 eV, at Γ. Here k is in the reciprocal axes of the conventional cell.", "The potential's strength c, which follows from the cell's mean of |∇ρ|/ρ, is 1.22. Becke and Johnson's own potential has c = 1.", "Band gap in r²SCAN+rVV10 itself, by our DFT code in the ground state: 2.02 eV, indirect, from Γ to the zone-boundary point k = (0, 0, 1)."]}, "run_times": {"this_calculation": ["VASP, mBJ ground state and band-edge search (8 atoms, 36 k-points): 96 s on 16 vCPUs (Intel Xeon)."]}}